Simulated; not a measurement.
{"formula": "SrIF", "space_group": "P4/nmm", "property": "electric field gradients and quadrupole couplings", "method": {"name": "r²SCAN+rVV10", "program": "dft", "known_error": "In our tests on 74 crystals, 83 quadrupole couplings of various elements lay typically 10% from the measured ones, and within 25% four times in five, though small ones can be far off."}, "notes": ["The gradients are for atoms at rest. Vzz is the tensor's principal value of largest size. A coupling is the size of eQVzz/h, for the isotope's tabulated quadrupole moment Q (Stone, IAEA, INDC(NDS)-0833, 2021).", "Spin–orbit coupling is left out, which can move the gradients at and beside I. In our tests it moved some heavy elements' by next to nothing, and Bi's in Bi₂Se₃ by over half.", "The remaining notes are on the crystal's structure and ground state.", "The gap of a halide in r²SCAN+rVV10 is typically 25 to 35% too narrow, by our tests.", "With spin–orbit coupling a gap in r²SCAN+rVV10 is usually too narrow, so it needn't be nearer the real one than the gap without."], "caution": "The crystal's structure or ground state is in some doubt; see the notes after the results.", "values": {"sites": {"Sr": {"Vzz_1e21_V_per_m2": 3.89, "asymmetry": 0.0, "isotope": "87Sr", "quadrupole_coupling_size_MHz": 28.7, "highest_NQR_line_MHz": 4.78}, "I": {"Vzz_1e21_V_per_m2": -4.69, "asymmetry": 0.0, "Vzz_axis": "along c", "isotope": "127I", "quadrupole_coupling_size_MHz": 78.1, "highest_NQR_line_MHz": 23.4}, "F": {"Vzz_1e21_V_per_m2": -0.42, "asymmetry": 0.0}}}, "structure": {"origin_choice": 2, "cell": {"a": 4.245, "c": 8.784}, "sites": [["Sr", "2c", 0.25, 0.25, 0.1505], ["I", "2c", 0.25, 0.25, 0.6682], ["F", "2a", 0.75, 0.25, 0]], "relaxed_in": "r²SCAN+rVV10", "starting_structure": "a calculated one from the Materials Project"}, "ground_state": {"method": "r²SCAN+rVV10", "program": "dft", "energy_above_hull_meV_per_atom": 0, "magnetic_order": "none"}, "notes_on_the_results": {"notes": ["By Löwdin's projections, I's p orbital along the axis of Vzz holds 1.80 electrons, and the two across it 1.77 each on average. These counts move charge from anions to cations, so they compare only between sites with like neighbours, and to about 0.03 electron. In our tests an imbalance of under 0.2 electron followed the gradient poorly.", "The remaining notes are on the crystal's structure and ground state.", "Learned potentials relaxed some other structures of this formula and put them higher, and DFT didn't calculate them, so one may still be lower."]}, "run_times": {"this_property": ["r²SCAN+rVV10 single point with electric field gradients (6 atoms, 216 k-points): 10 s on 4 vCPUs (Intel Xeon).", "r²SCAN+rVV10 single point (6 atoms, 216 k-points): 18 s on 4 vCPUs (Intel Xeon).", "Together these used 1.9 vCPU-minutes."]}}